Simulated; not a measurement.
{"material": "MgS₀.₄₃₇₅Te₀.₅₆₂₅/In₀.₀₆₂₅Al₀.₉₃₇₅Sb on GaSb(110)", "family": "junctions between semiconductors of different families", "design": {"substrate": "GaSb", "face": "110", "first": "MgS0.4375Te0.5625", "second": "In0.0625Al0.9375Sb"}, "junction": "MgS₀.₄₃₇₅Te₀.₅₆₂₅/In₀.₀₆₂₅Al₀.₉₃₇₅Sb on GaSb(110)", "substrate": "GaSb", "face": "110", "method": "VASP. Each layer is strained to the substrate's lattice and relaxed in r²SCAN+rVV10. Its band edges are HSE06's, plus the shift that spin–orbit coupling gives the valence edge in r²SCAN. A superlattice of the two, relaxed in r²SCAN, lines them up. An alloy's conduction edge is the centre of its lowest unfolded valley. Its valence edge comes from the centre of its cell's three top levels, split again by the standard three-band formula, with its parents' calculated splitting under this strain and the cell's own strength of spin–orbit coupling.", "check_against_measurements": {"summary": "Against 14 measured junctions between families, the barrier for holes missed by 0.38 eV on average and by up to 0.75. Ten have germanium or its tin alloy as one side, six of them from one laboratory, and all ten steps came out too large in size. Only two join a III–V to a II–VI, and both came out about 0.2 eV too small. The other two, with silicon and copper chloride, came out 0.6 eV too small, and silicon-rich layers were left out of these rules after that was seen. Ten were measured on (001), where the offset depends on the interface's make-up, and all were calculated on (110). Barriers for electrons missed by 0.34 on average, their changes were no better than predicting none, and the gaps weren't scored.", "properties": {"barrier for holes": {"bar": "missed, with values 0.38 eV off on average against a bar of 0.34, though its error in a change is 0.17 where predicting no change has 0.49", "least_change_taken_as_resolved": "0.65 eV"}}, "failed": {"barrier for electrons": "an error in a change of 0.34 eV, against a bar of 0.17 and 0.33 for predicting no change"}}, "limits": "The atoms are at rest and the interfaces abrupt. Each layer is taken as coherent and uniform, whether or not it could be grown so. This method's gaps are mostly too small, by up to about 0.3 eV in cubic III–V compounds, 0.5 in cubic II–VI ones and 0.9 in ZnO, so it can close a narrow gap that is really open. Real interfaces between families mix and dope each other, which is left out. Against the centre of the top levels in cells of 256 atoms, in r²SCAN without spin–orbit coupling, an alloy's valence edge was mostly within 0.04 eV, but up to 0.12 too low in alloys of very unlike anions, whose highest, partly localised level lay up to 0.18 above it. The small cell also mixes the valleys, so the conduction edge can lie 0.3 eV above the cell's lowest level, and is then uncertain by about 0.1.", "definition": "A barrier is the step in energy that a carrier meets in passing from the first layer into the second, as the mean of the superlattice's two interfaces. For electrons it is the second layer's conduction edge less the first's, and for holes the first layer's valence edge less the second's.", "barriers_eV": {"HSE06": {"electrons": 0.107, "holes": -1.56}, "HSE06 with spin–orbit coupling": {"electrons": 0.107, "holes": -1.585}}, "alignment_as_calculated": "of type II, with electrons in the first layer and holes in the second, whose edges lie 1.23 eV apart, though its smaller barrier is near enough to zero for the method's error to change the type", "first_layer": {"material": "MgS0.4375Te0.5625", "cell": "one special quasirandom structure of 32 atoms", "unstrained_a_by_Vegards_law_A": 6.1, "mean_strain_in_plane_percent": 0.15, "strain_along_growth_axis_percent": -0.29, "mean_tensile_stress_in_plane_GPa": 0.5, "mean_bond_lengths_A": {"Mg–S": 2.493, "Mg–Te": 2.773}, "band_gap_eV": {"HSE06": 2.982, "HSE06 with spin–orbit coupling": 2.817}, "HSE06_valleys_above_conduction_edge_eV": {"Γ": [0.0], "X": [0.43, 0.42, 0.38], "Δ": [0.6, 0.6, 0.55], "L": [1.24, 1.24, 1.23, 1.24]}, "splitting_of_top_two_valence_bands_from_its_parents_under_this_strain_eV": 0.01, "small_cells_own_highest_level_above_the_valence_edge_eV": 0.087, "structure_before_relaxing": {"cell_A": [[8.639, 0.0, 0.0], [0.0, 12.218, 0.0], [0.0, 0.0, 8.619]], "symbols": ["Mg", "S", "Mg", "S", "Mg", "Te", "Mg", "Te", "Mg", "S", "Mg", "S", "Mg", "Te", "Mg", "S", "Mg", "Te", "Mg", "Te", "Mg", "Te", "Mg", "Te", "Mg", "S", "Mg", "S", "Mg", "Te", "Mg", "Te"], "positions_A": [[0.0, 0.0, 1.077], [0.0, 1.527, 3.232], [2.16, 3.054, 3.232], [2.16, 4.582, 1.077], [0.0, 0.0, 5.387], [0.0, 1.527, 7.542], [2.16, 3.054, 7.542], [2.16, 4.582, 5.387], [0.0, 6.109, 1.077], [0.0, 7.636, 3.232], [2.16, 9.164, 3.232], [2.16, 10.691, 1.077], [0.0, 6.109, 5.387], [0.0, 7.636, 7.542], [2.16, 9.164, 7.542], [2.16, 10.691, 5.387], [4.32, 0.0, 1.077], [4.32, 1.527, 3.232], [6.48, 3.054, 3.232], [6.48, 4.582, 1.077], [4.32, 0.0, 5.387], [4.32, 1.527, 7.542], [6.48, 3.054, 7.542], [6.48, 4.582, 5.387], [4.32, 6.109, 1.077], [4.32, 7.636, 3.232], [6.48, 9.164, 3.232], [6.48, 10.691, 1.077], [4.32, 6.109, 5.387], [4.32, 7.636, 7.542], [6.48, 9.164, 7.542], [6.48, 10.691, 5.387]]}, "structure_after_relaxing": {"cell_A": [[8.639, 0.0, 0.0], [0.0, 12.218, 0.0], [0.0, 0.0, 8.602]], "symbols": ["Mg", "S", "Mg", "S", "Mg", "Te", "Mg", "Te", "Mg", "S", "Mg", "S", "Mg", "Te", "Mg", "S", "Mg", "Te", "Mg", "Te", "Mg", "Te", "Mg", "Te", "Mg", "S", "Mg", "S", "Mg", "Te", "Mg", "Te"], "positions_A": [[0.006, -0.208, 1.262], [0.075, 1.404, 3.157], [1.966, 3.015, 3.042], [2.117, 4.641, 1.178], [0.221, -0.032, 5.167], [0.054, 1.398, 7.572], [2.138, 3.24, 7.739], [2.147, 4.628, 5.307], [0.17, 6.165, 1.262], [0.076, 7.759, 3.154], [2.173, 9.175, 3.206], [2.123, 10.643, 1.18], [0.005, 6.365, 5.186], [0.064, 7.728, 7.591], [2.126, 9.532, 7.534], [2.131, 10.614, 5.272], [4.316, -0.369, 1.148], [4.259, 1.465, 3.176], [6.678, 2.8, 3.211], [6.484, 4.643, 1.15], [4.144, -0.199, 5.332], [4.231, 1.387, 7.593], [6.454, 3.023, 7.514], [6.494, 4.643, 5.281], [4.107, 6.134, 1.269], [4.27, 7.764, 3.141], [6.505, 8.969, 3.037], [6.517, 10.645, 1.205], [4.314, 6.356, 5.164], [4.257, 7.755, 7.588], [6.507, 9.341, 7.737], [6.542, 10.626, 5.277]]}}, "second_layer": {"material": "In0.0625Al0.9375Sb", "cell": "one special quasirandom structure of 32 atoms", "unstrained_a_by_Vegards_law_A": 6.187, "mean_strain_in_plane_percent": -1.26, "strain_along_growth_axis_percent": 0.83, "mean_tensile_stress_in_plane_GPa": -1.5, "mean_bond_lengths_A": {"Al–Sb": 2.657, "In–Sb": 2.775}, "band_gap_eV": {"HSE06": 1.529, "HSE06 with spin–orbit coupling": 1.34}, "HSE06_valleys_above_conduction_edge_eV": {"X": [0.13, 0.13, 0.0], "Δ": [0.13, 0.13, 0.01], "L": [0.38, 0.38, 0.18, 0.18], "Γ": [0.6]}, "splitting_of_top_two_valence_bands_from_its_parents_under_this_strain_eV": 0.103, "small_cells_own_highest_level_above_the_valence_edge_eV": -0.003, "structure_before_relaxing": {"cell_A": [[8.639, 0.0, 0.0], [0.0, 12.218, 0.0], [0.0, 0.0, 8.817]], "symbols": ["In", "Sb", "Al", "Sb", "Al", "Sb", "Al", "Sb", "Al", "Sb", "Al", "Sb", "Al", "Sb", "Al", "Sb", "Al", "Sb", "Al", "Sb", "Al", "Sb", "Al", "Sb", "Al", "Sb", "Al", "Sb", "Al", "Sb", "Al", "Sb"], "positions_A": [[0.0, 0.0, 1.102], [0.0, 1.527, 3.306], [2.16, 3.054, 3.306], [2.16, 4.582, 1.102], [0.0, 0.0, 5.51], [0.0, 1.527, 7.715], [2.16, 3.054, 7.715], [2.16, 4.582, 5.51], [0.0, 6.109, 1.102], [0.0, 7.636, 3.306], [2.16, 9.164, 3.306], [2.16, 10.691, 1.102], [0.0, 6.109, 5.51], [0.0, 7.636, 7.715], [2.16, 9.164, 7.715], [2.16, 10.691, 5.51], [4.32, 0.0, 1.102], [4.32, 1.527, 3.306], [6.48, 3.054, 3.306], [6.48, 4.582, 1.102], [4.32, 0.0, 5.51], [4.32, 1.527, 7.715], [6.48, 3.054, 7.715], [6.48, 4.582, 5.51], [4.32, 6.109, 1.102], [4.32, 7.636, 3.306], [6.48, 9.164, 3.306], [6.48, 10.691, 1.102], [4.32, 6.109, 5.51], [4.32, 7.636, 7.715], [6.48, 9.164, 7.715], [6.48, 10.691, 5.51]]}, "structure_after_relaxing": {"cell_A": [[8.639, 0.0, 0.0], [0.0, 12.218, 0.0], [0.0, 0.0, 8.822]], "symbols": ["In", "Sb", "Al", "Sb", "Al", "Sb", "Al", "Sb", "Al", "Sb", "Al", "Sb", "Al", "Sb", "Al", "Sb", "Al", "Sb", "Al", "Sb", "Al", "Sb", "Al", "Sb", "Al", "Sb", "Al", "Sb", "Al", "Sb", "Al", "Sb"], "positions_A": [[0.0, 0.018, 1.103], [-0.0, 1.592, 3.395], [2.177, 3.085, 3.32], [2.159, 4.571, 1.103], [-0.0, 0.005, 5.514], [-0.0, 1.592, 7.633], [2.177, 3.085, 7.708], [2.17, 4.592, 5.514], [-0.0, 6.118, 1.103], [0.0, 7.625, 3.308], [2.171, 9.153, 3.323], [2.241, 10.608, 1.103], [-0.0, 6.121, 5.514], [-0.0, 7.625, 7.72], [2.171, 9.153, 7.705], [2.161, 10.68, 5.514], [4.32, 0.01, 1.103], [4.32, 1.515, 3.308], [6.462, 3.085, 3.32], [6.48, 4.571, 1.103], [4.32, 0.009, 5.514], [4.32, 1.515, 7.719], [6.462, 3.085, 7.708], [6.469, 4.592, 5.514], [4.32, 6.115, 1.103], [4.32, 7.606, 3.317], [6.469, 9.153, 3.323], [6.399, 10.608, 1.103], [4.32, 6.122, 5.514], [4.32, 7.606, 7.711], [6.469, 9.153, 7.705], [6.478, 10.68, 5.514]]}}, "superlattice_before_relaxing": {"cell_A": [[8.639, 0.0, 0.0], [0.0, 12.218, 0.0], [0.0, 0.0, 34.848]], "symbols": ["Mg", "S", "Mg", "S", "Mg", "Te", "Mg", "Te", "Mg", "S", "Mg", "S", "Mg", "Te", "Mg", "S", "Mg", "Te", "Mg", "Te", "Mg", "Te", "Mg", "Te", "Mg", "S", "Mg", "S", "Mg", "Te", "Mg", "Te", "Mg", "S", "Mg", "S", "Mg", "Te", "Mg", "Te", "Mg", "S", "Mg", "S", "Mg", "Te", "Mg", "S", "Mg", "Te", "Mg", "Te", "Mg", "Te", "Mg", "Te", "Mg", "S", "Mg", "S", "Mg", "Te", "Mg", "Te", "In", "Sb", "Al", "Sb", "Al", "Sb", "Al", "Sb", "Al", "Sb", "Al", "Sb", "Al", "Sb", "Al", "Sb", "Al", "Sb", "Al", "Sb", "Al", "Sb", "Al", "Sb", "Al", "Sb", "Al", "Sb", "Al", "Sb", "Al", "Sb", "In", "Sb", "Al", "Sb", "Al", "Sb", "Al", "Sb", "Al", "Sb", "Al", "Sb", "Al", "Sb", "Al", "Sb", "Al", "Sb", "Al", "Sb", "Al", "Sb", "Al", "Sb", "Al", "Sb", "Al", "Sb", "Al", "Sb", "Al", "Sb"], "positions_A": [[0.006, 12.01, 1.262], [0.075, 1.404, 3.157], [1.966, 3.015, 3.042], [2.117, 4.641, 1.178], [0.221, 12.186, 5.167], [0.054, 1.398, 7.572], [2.138, 3.24, 7.739], [2.147, 4.628, 5.307], [0.17, 6.165, 1.262], [0.076, 7.759, 3.154], [2.173, 9.175, 3.206], [2.123, 10.643, 1.18], [0.005, 6.365, 5.186], [0.064, 7.728, 7.591], [2.126, 9.532, 7.534], [2.131, 10.614, 5.272], [4.316, 11.849, 1.148], [4.259, 1.465, 3.176], [6.678, 2.8, 3.211], [6.484, 4.643, 1.15], [4.144, 12.019, 5.332], [4.231, 1.387, 7.593], [6.454, 3.023, 7.514], [6.494, 4.643, 5.281], [4.107, 6.134, 1.269], [4.27, 7.764, 3.141], [6.505, 8.969, 3.037], [6.517, 10.645, 1.205], [4.314, 6.356, 5.164], [4.257, 7.755, 7.588], [6.507, 9.341, 7.737], [6.542, 10.626, 5.277], [0.006, 12.01, 9.864], [0.075, 1.404, 11.759], [1.966, 3.015, 11.644], [2.117, 4.641, 9.78], [0.221, 12.186, 13.769], [0.054, 1.398, 16.174], [2.138, 3.24, 16.341], [2.147, 4.628, 13.909], [0.17, 6.165, 9.864], [0.076, 7.759, 11.756], [2.173, 9.175, 11.808], [2.123, 10.643, 9.782], [0.005, 6.365, 13.788], [0.064, 7.728, 16.193], [2.126, 9.532, 16.135], [2.131, 10.614, 13.874], [4.316, 11.849, 9.749], [4.259, 1.465, 11.778], [6.678, 2.8, 11.813], [6.484, 4.643, 9.752], [4.144, 12.019, 13.934], [4.231, 1.387, 16.195], [6.454, 3.023, 16.115], [6.494, 4.643, 13.883], [4.107, 6.134, 9.871], [4.27, 7.764, 11.742], [6.505, 8.969, 11.639], [6.517, 10.645, 9.807], [4.314, 6.356, 13.765], [4.257, 7.755, 16.19], [6.507, 9.341, 16.339], [6.542, 10.626, 13.879], [0.0, 0.018, 18.307], [-0.0, 1.592, 20.598], [2.177, 3.085, 20.524], [2.159, 4.571, 18.307], [-0.0, 0.005, 22.718], [-0.0, 1.592, 24.837], [2.177, 3.085, 24.912], [2.17, 4.592, 22.718], [-0.0, 6.118, 18.307], [-0.0, 7.625, 20.512], [2.171, 9.153, 20.527], [2.241, 10.608, 18.307], [-0.0, 6.121, 22.718], [-0.0, 7.625, 24.924], [2.171, 9.153, 24.909], [2.161, 10.68, 22.718], [4.32, 0.01, 18.307], [4.32, 1.515, 20.512], [6.462, 3.085, 20.524], [6.48, 4.571, 18.307], [4.32, 0.009, 22.718], [4.32, 1.515, 24.923], [6.462, 3.085, 24.912], [6.469, 4.592, 22.718], [4.32, 6.115, 18.307], [4.32, 7.606, 20.521], [6.469, 9.153, 20.527], [6.399, 10.608, 18.307], [4.32, 6.122, 22.718], [4.32, 7.606, 24.915], [6.469, 9.153, 24.909], [6.478, 10.68, 22.718], [0.0, 0.018, 27.129], [-0.0, 1.592, 29.421], [2.177, 3.085, 29.346], [2.159, 4.571, 27.129], [-0.0, 0.005, 31.54], [-0.0, 1.592, 33.659], [2.177, 3.085, 33.734], [2.17, 4.592, 31.54], [-0.0, 6.118, 27.129], [-0.0, 7.625, 29.334], [2.171, 9.153, 29.349], [2.241, 10.608, 27.129], [-0.0, 6.121, 31.54], [-0.0, 7.625, 33.746], [2.171, 9.153, 33.731], [2.161, 10.68, 31.54], [4.32, 0.01, 27.129], [4.32, 1.515, 29.335], [6.462, 3.085, 29.346], [6.48, 4.571, 27.129], [4.32, 0.009, 31.54], [4.32, 1.515, 33.746], [6.462, 3.085, 33.734], [6.469, 4.592, 31.54], [4.32, 6.115, 27.129], [4.32, 7.606, 29.343], [6.469, 9.153, 29.349], [6.399, 10.608, 27.129], [4.32, 6.122, 31.54], [4.32, 7.606, 33.737], [6.469, 9.153, 33.731], [6.478, 10.68, 31.54]]}, "superlattice_after_relaxing": {"cell_A": [[8.639, 0.0, 0.0], [0.0, 12.218, 0.0], [0.0, 0.0, 34.848]], "symbols": ["Mg", "S", "Mg", "S", "Mg", "Te", "Mg", "Te", "Mg", "S", "Mg", "S", "Mg", "Te", "Mg", "S", "Mg", "Te", "Mg", "Te", "Mg", "Te", "Mg", "Te", "Mg", "S", "Mg", "S", "Mg", "Te", "Mg", "Te", "Mg", "S", "Mg", "S", "Mg", "Te", "Mg", "Te", "Mg", "S", "Mg", "S", "Mg", "Te", "Mg", "S", "Mg", "Te", "Mg", "Te", "Mg", "Te", "Mg", "Te", "Mg", "S", "Mg", "S", "Mg", "Te", "Mg", "Te", "In", "Sb", "Al", "Sb", "Al", "Sb", "Al", "Sb", "Al", "Sb", "Al", "Sb", "Al", "Sb", "Al", "Sb", "Al", "Sb", "Al", "Sb", "Al", "Sb", "Al", "Sb", "Al", "Sb", "Al", "Sb", "Al", "Sb", "Al", "Sb", "In", "Sb", "Al", "Sb", "Al", "Sb", "Al", "Sb", "Al", "Sb", "Al", "Sb", "Al", "Sb", "Al", "Sb", "Al", "Sb", "Al", "Sb", "Al", "Sb", "Al", "Sb", "Al", "Sb", "Al", "Sb", "Al", "Sb", "Al", "Sb"], "positions_A": [[0.004, 11.929, 1.12], [0.078, 1.229, 3.104], [1.981, 2.813, 2.893], [2.135, 4.472, 1.026], [0.21, 12.019, 5.101], [0.065, 1.244, 7.479], [2.155, 3.077, 7.575], [2.143, 4.461, 5.141], [0.195, 6.061, 1.143], [0.068, 7.613, 3.076], [2.16, 9.01, 3.12], [2.126, 10.503, 1.064], [0.011, 6.209, 5.095], [0.06, 7.561, 7.501], [2.126, 9.355, 7.436], [2.124, 10.454, 5.183], [4.318, 11.776, 0.901], [4.262, 1.261, 3.069], [6.675, 2.609, 3.135], [6.499, 4.517, 1.115], [4.133, 11.859, 5.253], [4.252, 1.234, 7.508], [6.477, 2.873, 7.421], [6.495, 4.483, 5.179], [4.119, 6.019, 1.195], [4.256, 7.614, 3.098], [6.483, 8.805, 2.887], [6.514, 10.496, 1.02], [4.308, 6.187, 5.099], [4.259, 7.588, 7.503], [6.504, 9.181, 7.589], [6.529, 10.464, 5.131], [0.007, 11.837, 9.75], [0.074, 1.228, 11.639], [1.98, 2.822, 11.47], [2.136, 4.467, 9.622], [0.204, 12.012, 13.657], [0.026, 1.397, 15.93], [2.16, 3.124, 16.101], [2.134, 4.493, 13.676], [0.191, 5.988, 9.774], [0.064, 7.602, 11.654], [2.159, 9.004, 11.667], [2.127, 10.487, 9.663], [-0.002, 6.214, 13.693], [0.033, 7.539, 16.157], [2.146, 9.302, 15.94], [2.13, 10.444, 13.734], [4.318, 11.697, 9.668], [4.264, 1.274, 11.745], [6.68, 2.631, 11.735], [6.498, 4.471, 9.669], [4.147, 11.844, 13.933], [4.301, 1.351, 16.15], [6.484, 3.072, 16.141], [6.499, 4.498, 13.776], [4.124, 5.958, 9.775], [4.26, 7.604, 11.631], [6.486, 8.805, 11.484], [6.514, 10.483, 9.662], [4.316, 6.157, 13.626], [4.267, 7.511, 16.082], [6.466, 9.159, 16.168], [6.533, 10.445, 13.729], [0.013, 0.065, 18.486], [-0.005, 1.781, 20.678], [2.177, 3.272, 20.655], [2.161, 4.672, 18.407], [-0.001, 0.178, 22.803], [0.001, 1.752, 24.94], [2.174, 3.253, 25.044], [2.166, 4.765, 22.853], [0.011, 6.189, 18.484], [-0.004, 7.8, 20.607], [2.17, 9.322, 20.609], [2.261, 10.696, 18.348], [-0.002, 6.294, 22.816], [-0.0, 7.804, 25.016], [2.168, 9.333, 25.016], [2.158, 10.846, 22.81], [4.3, 0.104, 18.512], [4.317, 1.707, 20.628], [6.456, 3.282, 20.633], [6.477, 4.692, 18.39], [4.317, 0.174, 22.813], [4.315, 1.682, 25.013], [6.462, 3.246, 25.02], [6.469, 4.764, 22.837], [4.307, 6.199, 18.448], [4.321, 7.777, 20.603], [6.467, 9.334, 20.656], [6.373, 10.733, 18.425], [4.317, 6.294, 22.812], [4.317, 7.784, 25.012], [6.468, 9.329, 25.044], [6.478, 10.85, 22.85], [0.001, 0.187, 27.247], [-0.004, 1.777, 29.537], [2.178, 3.268, 29.489], [2.156, 4.746, 27.261], [0.013, 0.196, 31.661], [0.024, 1.596, 33.909], [2.156, 3.185, 33.878], [2.168, 4.755, 31.715], [-0.001, 6.294, 27.214], [-0.005, 7.789, 29.42], [2.173, 9.306, 29.481], [2.24, 10.769, 27.255], [0.003, 6.3, 31.626], [0.014, 7.775, 33.826], [2.144, 9.324, 33.861], [2.164, 10.858, 31.662], [4.315, 0.175, 27.211], [4.32, 1.703, 29.387], [6.459, 3.275, 29.443], [6.481, 4.748, 27.223], [4.306, 0.209, 31.578], [4.294, 1.596, 33.823], [6.482, 3.08, 33.722], [6.469, 4.759, 31.656], [4.318, 6.289, 27.227], [4.322, 7.757, 29.459], [6.464, 9.32, 29.5], [6.395, 10.775, 27.272], [4.315, 6.316, 31.69], [4.303, 7.792, 33.896], [6.492, 9.294, 33.853], [6.474, 10.873, 31.685]]}, "run_times": ["r²SCAN+rVV10 relaxation of a strained layer in VASP, 2 runs (32 atoms): 1,101 to 4,332 s each on 16 vCPUs (AMD EPYC).", "r²SCAN and HSE06 levels of a strained layer in VASP, 2 runs (32 atoms): 1,046 to 1,120 s each on 16 vCPUs (AMD EPYC).", "r²SCAN levels of a strained layer, without and with spin–orbit coupling, in VASP, 2 runs (32 atoms): 455 to 589 s each on 16 vCPUs (AMD EPYC, Intel Xeon).", "r²SCAN relaxation of the superlattice in VASP (128 atoms): 3,044 s on 60 vCPUs (AMD EPYC)."]}